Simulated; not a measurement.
{"subject": "Diffusion of Cl along the coincidence interface of Mo(110) with β-Si3N4(0001)", "series": ["Solutes and the host's own atoms diffusing along the coincidence interface of Mo(110) with β-Si3N4(0001), in which the moving element changes", "Diffusion of Cl along interfaces of Mo (bcc), in which the liner or cap changes"], "method": "Plane-wave PAW r²SCAN, at a cutoff of 510 eV, with no spin–orbit coupling, zero-point energy, tunnelling or entropy. The periodic cell has 202 sites and one defect, 7.7 Å from its images. Its size is fixed, as are the atoms at its second interface, 13.0 Å away through the Mo and 12.1 Å on the other side. The perfect crystal's cell has 128 sites, and meshes that are about as dense. A learned potential proposed the defect's forms and the hops between them, some of several atoms at once, from 4.5 Å into the Mo, where heights are negative, to 1.0 Å beyond the interface. The guest wasn't tried on the sites of the Si3N4 or inside that, where it may lie lower. An optimiser of ours then relaxed on r²SCAN's forces the forms that might be lowest, and the forms and saddles of the lowest routes, aiming at 0.03 eV/Å, on 3 k-points and with a Gaussian smearing of 0.25 eV. Those runs had no spin. It passed by those of the host's hops that the potential, corrected by the case's DFT results, put about 0.3 eV or more under their route's top. For some lesser hop it found only a path that stays under the route's top, and no saddle. Hops in which atoms pass from site to site in a ring round the cell were left out. Each relaxed hop was traced from end to end, in steps that move no atom by more than about 1 Å, so a short one may have no points but its ends and its top. No frequencies were calculated. Each energy is a single point on 24 k-points, with a search for lower electronic states, extrapolated from a smearing of 0.15 eV. There the program solves a few k-points and interpolates to the rest, and the search's trials take a coarser mesh. The other methods are such single points on r²SCAN's deciding structures, on 24 k-points, scaled to their own volume of Mo: PBEsol (480 eV, lengths × 0.9932) and RPBE (480 eV, lengths × 1.008). Lengths, charges and moments are r²SCAN's. A route is a chain of hops that carries Cl on without end, at least partly along the named direction, and its migration barrier is its highest point over that defect's lowest form. A guest and its vacancy or extra atom travel together, within about half the cell's width, so routes on which they part are left out. Each activation energy counts from the lowest state in its own cell, so where the interface binds the mover it can have a higher one than the crystal and still carry more. An activation energy adds the cost of forming that defect from the lowest state of Cl in the same cell, with the host's atoms taken from or given to the perfect crystal.", "known_errors": "In random cases without a gap, a second search, twice as hard and on another potential, changed the easiest direction's value by 0.03 eV on average (2% of the mean value), and by over 0.1 eV in 4 of 32, and the other direction's by 0.02 eV on average (1% of the mean value), and by over 0.1 eV in 3 of 32. In tests, mostly of metals' grain boundaries, a new search in a cell of about twice the area changed the easiest direction's value by 0.15 eV on average (8% of the mean value), and by over 0.1 eV in 7 of 12, and the other direction's by 0.13 eV on average (6% of the mean value), and by over 0.1 eV in 3 of 11. One ordered boundary or interface at 0 K isn't a real one, which is more disordered and has many routes.", "lab_check": "This sort missed its lab check, of activation energies along wires' interfaces. Differences between liners or caps were off by 0.39 eV, or 128% of their measured size. Real liners and caps are often amorphous, and ours are crystals.", "clean_interface": {"method": "r²SCAN", "surface_cells_of_wire_and_partner": [15, 2], "angle_between_their_shortest_lattice_vectors_deg": 19.5, "wire_strain_percent": 0, "partner_principal_strains_percent": [3.6, 1.5], "wire_thickness_A": 13.0, "partner_thickness_A": 12.1, "wire_atoms_in_a_full_layer": 15, "wire_atoms_added_at_the_interface": 0, "wires_outer_layers": [{"atoms": 15, "spacing_from_the_partners_first_layer_A": 1.93}], "pairs_across_the_interface": {"Mo-N": {"shortest_A": 2.11, "within_2.7_A": {"pairs_per_nm2": 15.2, "mean_A": 2.3}}, "Mo-Si": {"shortest_A": 2.39, "within_3.18_A": {"pairs_per_nm2": 18.0, "mean_A": 2.68}}}, "work_of_parting_one_layer_within_the_wire_J_m2": 5.85, "found_by": "learned potentials' searches over translations and the number of the wire's atoms, with the lowest forms relaxed in r²SCAN. The orientation and termination were chosen, and the interface was kept sharp."}, "in_the_perfect_crystal": [{"defect": "Cl on a site", "searched": {"PET-MAD": {"starts": 5, "forms": 1}, "r²SCAN": {"forms": 1}}, "forms": [{"form": "A", "Cl": {"neighbours_A": {"Mo": [2.49, 2.49, 2.49, 2.49]}, "next_atom_beyond_those_A": 2.77, "Voronoi_volume_A3": 15.7, "from_the_nearest_Mo_site_A": 0.47, "Bader_charge_e": -0.8}, "over_the_lowest_form_eV": {"r²SCAN": 0.0}}], "lowest_form_over_the_lowest_state_of_Cl_here_eV": {"r²SCAN": 0.0, "PBEsol": 0.0, "RPBE": 0.0}}, {"defect": "Cl in place of Mo, with one Mo vacancy", "not_calculated": "The learned potential put this defect's forms, and any routes that it found, over 1 eV above another's."}, {"defect": "Cl as an interstitial, or on a site beside an interstitial Mo atom", "searched": {"PET-MAD": {"starts": 42, "forms": 2, "paths": 99}, "r²SCAN": {"forms": 2, "paths": 4, "further_tops_looked_at": 4}}, "forms": [{"form": "A", "Cl": {"neighbours_A": {"Mo": [2.17, 2.17, 2.17, 2.17]}, "next_atom_beyond_those_A": 2.86, "Voronoi_volume_A3": 12.3, "from_the_nearest_Mo_site_A": 1.76, "Bader_charge_e": -0.99}, "over_the_lowest_form_eV": {"r²SCAN": 0.0}}], "lowest_form_over_the_lowest_state_of_Cl_here_eV": {"r²SCAN": 2.98, "PBEsol": 3.1, "RPBE": 2.91}, "main_hops": [{"hop": 1, "between_forms": ["A", "A"], "atoms_that_move_A": [["Cl", 1.11]], "Cl_at_the_top": {"neighbours_A": {"Mo": [2.15, 2.15, 2.17, 2.38, 2.4]}, "next_atom_beyond_those_A": 2.9, "Voronoi_volume_A3": 12.5, "Bader_charge_e": -0.99}, "top_over_its_two_ends_eV": {"r²SCAN": [0.09, 0.09]}, "top_over_the_lowest_form_eV": {"r²SCAN": 0.09}}], "lowest_route_in_any_direction": {"hops_in_a_repeat": 3, "repeat_A": 2.74, "highest_hop": 1, "migration_barrier_eV": {"r²SCAN": 0.09, "PBEsol": 0.06, "RPBE": 0.08}}}], "at_the_interface": [{"defect": "Cl on a site", "searched": {"PET-MAD": {"starts": 46, "forms": 30}, "r²SCAN": {"forms": 1}}, "forms": [{"form": "A", "Cl": {"height_A": -0.69, "neighbours_A": {"Mo": [2.44, 2.46, 2.56, 2.58]}, "next_atom_beyond_those_A": 3.02, "Voronoi_volume_A3": 17.9, "from_the_nearest_Mo_site_A": 0.89, "Bader_charge_e": -0.68}, "over_the_lowest_form_eV": {"r²SCAN": 0.0}}]}, {"defect": "Cl in place of Mo, with one Mo vacancy", "searched": {"PET-MAD": {"starts": 330, "forms": 297, "paths": 532}, "r²SCAN": {"forms": 34, "paths": 17, "further_tops_looked_at": 7}}, "forms": [{"form": "A", "Cl": {"height_A": -0.75, "neighbours_A": {"Mo": [2.46, 2.46, 2.49]}, "next_atom_beyond_those_A": 2.86, "Voronoi_volume_A3": 20.2, "from_the_nearest_Mo_site_A": 1.08, "Bader_charge_e": -0.63}, "emptiest_Mo_site_before_it_was_emptied": {"height_A": -1.04, "neighbours_A": {"N": [2.29], "Mo": [2.62, 2.62, 2.7, 2.71, 2.8, 2.94, 2.98, 3.04], "Si": [2.67, 2.74]}, "next_atom_beyond_those_A": 3.2, "Voronoi_volume_A3": 15.0}, "nearest_atom_to_that_site_now_A": 2.05, "Cl_to_that_A": 2.05, "over_the_lowest_form_eV": {"r²SCAN": 0.0}}, {"form": "B", "Cl": {"height_A": -0.73, "neighbours_A": {"Mo": [2.33, 2.46, 2.47], "Si": [2.67], "N": [2.75]}, "next_atom_beyond_those_A": 3.06, "Voronoi_volume_A3": 18.6, "from_the_nearest_Mo_site_A": 1.23, "Bader_charge_e": -0.72}, "emptiest_Mo_site_before_it_was_emptied": {"height_A": -1.04, "neighbours_A": {"N": [2.29], "Mo": [2.62, 2.62, 2.7, 2.71, 2.8, 2.94, 2.98, 3.04], "Si": [2.67, 2.74]}, "next_atom_beyond_those_A": 3.2, "Voronoi_volume_A3": 15.0}, "nearest_atom_to_that_site_now_A": 1.89, "Cl_to_that_A": 1.89, "over_the_lowest_form_eV": {"r²SCAN": 1.21}}, {"form": "C", "Cl": {"height_A": -1.23, "neighbours_A": {"Mo": [2.36, 2.41, 2.55, 2.63], "N": [2.65]}, "next_atom_beyond_those_A": 2.96, "Voronoi_volume_A3": 17.2, "from_the_nearest_Mo_site_A": 0.78, "Bader_charge_e": -0.73}, "emptiest_Mo_site_before_it_was_emptied": {"height_A": -0.99, "neighbours_A": {"N": [2.23], "Si": [2.42], "Mo": [2.65, 2.67, 2.67, 2.7, 2.76, 2.8]}, "next_atom_beyond_those_A": 3.11, "Voronoi_volume_A3": 15.1}, "nearest_atom_to_that_site_now_A": 2.07, "Cl_to_that_A": 2.96, "over_the_lowest_form_eV": {"r²SCAN": 2.26}}], "main_hops": [{"hop": 1, "between_forms": ["C", "B"], "atoms_that_move_A": [["Mo", 2.94], ["Cl", 1.51]], "Cl_at_the_top": {"height_A": -1.32, "neighbours_A": {"Mo": [2.4, 2.42, 2.46, 2.6, 2.69, 2.8], "N": [2.74]}, "next_atom_beyond_those_A": 3.03, "Voronoi_volume_A3": 15.8, "Bader_charge_e": -0.79}, "top_over_its_two_ends_eV": {"r²SCAN": [1.12, 2.17]}, "top_over_the_lowest_form_eV": {"r²SCAN": 3.38}}], "lowest_route_along_[-111]": {"highest_hop": 1, "migration_barrier_eV": {"r²SCAN": 3.38, "PBEsol": 3.05, "RPBE": 3.16}}, "lowest_route_along_[1-12]": {"highest_hop": 1, "migration_barrier_eV": {"r²SCAN": 3.38, "PBEsol": 3.05, "RPBE": 3.16}}}, {"defect": "Cl as an interstitial, or on a site beside an interstitial Mo atom", "searched": {"PET-MAD": {"starts": 315, "forms": 128, "paths": 595}, "r²SCAN": {"forms": 10, "paths": 7, "further_tops_looked_at": 10}}, "forms": [{"form": "A", "Cl": {"height_A": 1.16, "neighbours_A": {"Mo": [2.4, 2.45]}, "next_atom_beyond_those_A": 2.69, "Voronoi_volume_A3": 16.8, "from_the_nearest_Mo_site_A": 2.49, "Bader_charge_e": -0.61}, "host_atoms_well_off_their_sites": 1, "over_the_lowest_form_eV": {"r²SCAN": 0.0}}, {"form": "B", "Cl": {"height_A": 0.81, "neighbours_A": {"Mo": [2.42, 2.44, 2.52]}, "next_atom_beyond_those_A": 2.84, "Voronoi_volume_A3": 16.9, "from_the_nearest_Mo_site_A": 2.36, "Bader_charge_e": -0.63}, "host_atoms_well_off_their_sites": 2, "over_the_lowest_form_eV": {"r²SCAN": 0.23}}, {"form": "C", "Cl": {"height_A": 0.14, "neighbours_A": {"Mo": [2.21, 2.26, 2.31], "N": [2.47, 2.51, 2.71], "Si": [2.57]}, "next_atom_beyond_those_A": 2.98, "Voronoi_volume_A3": 13.4, "from_the_nearest_Mo_site_A": 1.73, "Bader_charge_e": -0.67}, "host_atoms_well_off_their_sites": 2, "over_the_lowest_form_eV": {"r²SCAN": 2.93}}], "main_hops": [{"hop": 1, "between_forms": ["B", "C"], "atoms_that_move_A": [["Cl", 3.85]], "Cl_at_the_top": {"height_A": 0.29, "neighbours_A": {"Mo": [2.2, 2.25, 2.62], "N": [2.32, 2.68], "Si": [2.45, 2.51, 2.83]}, "next_atom_beyond_those_A": 3.29, "Voronoi_volume_A3": 15.4, "Bader_charge_e": -0.75}, "top_over_its_two_ends_eV": {"r²SCAN": [4.23, 1.53]}, "top_over_the_lowest_form_eV": {"r²SCAN": 4.46}}], "lowest_route_along_[-111]": {"hops_in_a_repeat": 9, "repeat_A": {"[-111]": 13.64, "[1-12]": 7.72}, "highest_hop": 1, "migration_barrier_eV": {"r²SCAN": 4.46, "PBEsol": 4.43, "RPBE": 4.03}}, "lowest_route_along_[1-12]": {"hops_in_a_repeat": 9, "repeat_A": {"[-111]": 13.64, "[1-12]": 7.72}, "highest_hop": 1, "migration_barrier_eV": {"r²SCAN": 4.46, "PBEsol": 4.43, "RPBE": 4.03}}}], "no_result": "These searches give no activation energy along the interface, since its energies there include the clean cell's own gain.", "run_times": ["search for forms and paths on the learned potential PET-MAD, 24 runs (127 to 203 atoms): 2 to 3,235 s each on 8 vCPUs (AMD EPYC, Intel Xeon).", "search for forms and paths on the learned potential PET-MAD, 2 runs (201 to 203 atoms): 11,346 to 13,512 s each on 16 vCPUs (AMD EPYC).", "r²SCAN relaxations of forms, paths and saddles in the DFT code, 95 runs (128 to 203 atoms): 244 to 8,917 s each on 8 vCPUs (AMD EPYC, AMD EPYC 9755, Intel Xeon).", "r²SCAN single point, with a search for lower electronic states, in the DFT code, 5 runs (128 to 202 atoms): 344 to 2,906 s each on 16 vCPUs (AMD EPYC, Intel Xeon).", "PBEsol stresses of the perfect crystal, for its lattice, in the DFT code (1 atoms): 5 s on 16 vCPUs (AMD EPYC).", "PBEsol single point, with a search for lower electronic states, in the DFT code, 5 runs (128 to 202 atoms): 217 to 2,823 s each on 16 vCPUs (AMD EPYC, AMD EPYC 9R45, Intel Xeon).", "RPBE stresses of the perfect crystal, for its lattice, in the DFT code (1 atoms): 4 s on 16 vCPUs (AMD EPYC).", "RPBE single point, with a search for lower electronic states, in the DFT code, 5 runs (128 to 202 atoms): 160 to 1,231 s each on 16 vCPUs (AMD EPYC, Intel Xeon).", "r²SCAN single point, with a search for lower electronic states, in the DFT code, 8 runs (201 to 203 atoms): 48 to 69 s each on one H100.", "PBEsol single point, with a search for lower electronic states, in the DFT code, 4 runs (201 to 203 atoms): 31 to 32 s each on one H100.", "RPBE single point, with a search for lower electronic states, in the DFT code, 4 runs (201 to 203 atoms): 26 to 30 s each on one H100.", "r²SCAN single point, with a search for lower electronic states, in the DFT code (202 atoms): 45 s on one H200.", "PBEsol single point, with a search for lower electronic states, in the DFT code (202 atoms): 24 s on one H200.", "RPBE single point, with a search for lower electronic states, in the DFT code (202 atoms): 27 s on one H200."]}